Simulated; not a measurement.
{"formula": "InUF6", "space_group": "Fm-3m", "property": "band gap", "method": {"name": "HSE06, without phonons or spin–orbit coupling", "program": "dft", "known_error": "We have no test on such magnets, and in our tests on four magnetic dioxides of actinides HSE06 missed the measured gap by 0.3 eV on average."}, "notes": ["Whether the gap is direct is judged in the zone of the magnetic cell, which is twice as large as the crystal's primitive cell and folds its bands.", "Spin–orbit coupling, which is left out, splits a partly filled f shell, and may change this gap markedly.", "The remaining notes are on the crystal's structure and ground state.", "The ground state's moments on uranium are the spins alone, without the orbital moments that spin–orbit coupling brings. The real moments on uranium, and their order, may be quite different, or they may vanish.", "r²SCAN+U can choose the wrong magnetic order, or give one to a crystal that really has none."], "values": {"band_gap_eV": 3.14, "gap_type": "direct", "least_direct_gap_eV": 3.14, "band_gap_with_spin_orbit_eV": null, "sizes_of_the_largest_moments_within_atomic_spheres_μB": {"U": 0.87}}, "structure": {"cell": {"a": 9.594}, "sites": [["In", "4a", 0, 0, 0], ["U", "4b", 0.5, 0.5, 0.5], ["F", "24e", 0.2826, 0, 0]], "relaxed_in": "r²SCAN+U (U = 1 eV on uranium)", "starting_structure": "a calculated one from the Alexandria database"}, "ground_state": {"method": "r²SCAN+U", "program": "dft", "energy_above_hull_meV_per_atom": 182, "band_gap_eV": 2.48, "band_gap_with_spin_orbit_eV": 2.24, "magnetic_order": "antiferromagnetic"}, "notes_on_the_results": {"notes": ["HSE06 with spin–orbit coupling isn't set up here for magnets. The change that the coupling makes in r²SCAN+U would leave a gap of 2.91 eV, but what it does to this partly filled shell there needn't hold in HSE06."]}, "run_times": {"this_property": ["HSE06 single point with band energies (16 atoms, 25 k-points, bands at 3 k-points, spin-polarised): 2.4 min on 16 vCPUs (AMD EPYC).", "HSE06 single point with band energies (16 atoms, 25 k-points, bands at 3 k-points, spin-polarised): 2.5 min on 32 vCPUs (Intel Xeon).", "PBEsol+U single point, 2 runs (16 atoms, 16 k-points, spin-polarised): 5 s each on 4 vCPUs (AMD EPYC).", "PBEsol+U search for the lowest filling of the orbitals (16 atoms, 16 k-points, spin-polarised, light settings): 36 s on 4 vCPUs (AMD EPYC).", "Together these used 2.0 vCPU-hours."]}}